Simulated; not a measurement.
{"defect": "a vacancy of O", "passivant": "F", "place": "1.1 Å into the amorphous HfO₂ from interface 1, monolayer WS₂ under amorphous HfO₂", "stack": "amorphous HfO₂ on monolayer WS₂", "series": ["the passivants of one O vacancy (at O160, a vacancy of O) in a stack of amorphous HfO₂ on monolayer WS₂, by the passivant", "F, at the vacancy that O160 leaves in a stack of amorphous HfO₂ on monolayer MoS₂, and in stacks of the same bonding, by the sheet's metal"], "model": "The clean cell has 198 atoms and is 12.7 × 11.0 Å in the plane. It repeats 6 Å of monolayer WS₂ and 13 Å of amorphous HfO₂, with no vacuum. The periodic stack alternates unstrained monolayer WS₂ with amorphous HfO₂, whose outermost O atoms are 11 Å apart, across van der Waals gaps. One S atom has a weak bond of 2.9 Å to an exposed Hf. The oxide's faces have 2.9 hydroxyl groups per nm². The oxide was melted and quenched alone, between flat walls, on the learned potential NEP89, and then annealed on the learned potential PET-MAD, while a restraint kept the film from polarising along the normal. This one was chosen from 8 that r²SCAN+rVV10 relaxed, by their energies, gaps, built-in fields and odd coordinations. It was made with Mo, of which W then replaced all. r²SCAN+rVV10 aged it by keeping whichever of 294 local disturbances lowered it without ordering the glass further, and relaxed its atoms and its period. It is one model of many possible local structures.", "method": "Plane-wave PAW DFT in our DFT code, with waves that fade out about a cutoff of 510 eV and end at 561, the one k-point (¼, ¼, ¼) and 0.01 eV of Gaussian smearing. The meta-GGA r²SCAN and the screened hybrid HSE06 each relaxed all the atoms, at a fixed lattice. In this stack r²SCAN has rVV10 and HSE06 has D3(BJ), and the others have no dispersion. In the model that corrects for periodic images, the sheet has its bulk crystal's permittivities over one layer's spacing, and a further 0.6 Å of vacuum, with smoothed edges, parts it from the insulator on each side. That width was fitted to the far atoms' potentials in 58 charged states of such stacks with glasses, and in five with h-BN. The learned potential PET-MAD, which knows no charge, relaxed 34 starts of the bare defect and 42 with the passivant, and proposed their forms. Rough neutral single points, and then the relaxed states' orbitals, suggested which charges could be stable with the Fermi level between about -1.3 and 3.7 eV on HSE06's scale below. No charge past ±4 was tried, nor past ±2 in a cell that differs from the clean one only by an O atom or an added H. r²SCAN relaxed the likeliest forms, and any that were built by rule, with the charge +2, +1 or 0 when bare and +1, 0 or −1 with the passivant. In each charge that the bare defect or the passivated one held, it also relaxed any new form among the lowest two that another learned potential found from those forms and 32 or more distortions. For the bare and the passivated defect that search had two rounds, whose starts and forms are counted together, repeats included. The second had more and other distortions, and handed up to twice as many forms to r²SCAN. HSE06 relaxed the lowest of them, and further starts. Each charge's lowest state was then solved again with a free spin and a search for lower electronic states. A charge counts only if it stays at the defect, and its periodic images are removed by this study's own solution of Komsa and Pasquarello's model for layered dielectrics. The single points are only of the charges that HSE06 holds. So small a cell can't show a shallow level. A layer's band edges are calculated apart, in the same functional on a k-mesh, and lined up by the potential at its inner atoms. They are the bulk material's, and lack a thin layer's confinement, though a monolayer's are those of the lone sheet. A crystal's have r²SCAN's shift from spin–orbit coupling, which nothing else has, and a glass's lie in the tails of its bands. No energy has vibrations or temperature.", "known_errors": "Against 10 measured activation energies of H₂'s reaction with dangling bonds and of the H's loss, with zero-point terms, HSE06 was 0.35 eV off on average (16% of their size). That missed our marks, but beat predicting no change between like cases. The others' mean misses were: HISS 0.36 eV (17%), r²SCAN 0.39 eV (18%). At the Si and Ge of a channel, its barriers counted from H₂ in the gas were on average 0.33 eV too low (21%), and its energies to free an H atom 0.48 eV too high (18%). Some of the measured barriers count from H₂ dissolved in the oxide, which could move that first error by 0.1 eV (6%) either way. Those are all in Si, SiGe, SiC or SiO₂, and no other material's, passivant's or step's energy was checked. r²SCAN's anharmonic X–H stretches were on average 2.6% from 12 measured ones, some of them on free surfaces. That failed our check, as it did no better between like cases than predicting no change. Against 10 measured levels of dangling bonds at Si and SiC under SiO₂, HSE06 was 0.58 eV off on average (28% of the gap). That failed our check, as it did no better between like cases than predicting no change. On Si its +1/0 levels were on average 0.31 eV too low (28%), and its 0/−1 levels 0.13 eV too high (12%). On SiC those of a C adatom over a second-layer C, which may not be the measured centre, were 2.01 eV too high (62%). Against 46 measured levels of main-group defects in bulk crystals, placed in the middle of such stacks' channels, HSE06 gave a value for 43, and was 0.13 eV off on average (7% of the gap). That missed our marks, but beat predicting no change between like cases. Against 24 measured levels of transition metals placed likewise, HSE06 was 0.18 eV off on average (13% of the gap). That passed our check. Against 9 measured levels in insulators, which are less surely assigned, HSE06 gave a value for 7, and was 0.54 eV off on average (8% of the insulator's calculated gap), mostly too low. That missed our marks, but beat predicting no change between like cases. Against 36 measured valence offsets at insulators, HSE06 was 0.73 eV off on average (36% of their size), mostly too low. That missed our marks, but beat predicting no change between like cases. HSE06's isotropic hyperfine couplings were a median of 22% from 9 measured ones. That missed our marks, but beat predicting no change between like cases. A 4×4 k-mesh moved r²SCAN's formation energies of seven defects by up to 0.03 eV (about 1%) in a stack on Si that is 12 Å wide, and a Si vacancy's by 0.18 eV (about 5%) in one of 11 Å. The search for forms had one round unless the method says two, and it can miss a lower one, above all in a glass. After one round, a harder search put some charge over 0.1 eV lower in r²SCAN in 18 of 70 random defects, by 0.55 eV on average (19% of those formation energies) and up to 1.3. After two, a third round did so in 8 of 50 others, by 0.47 eV on average (23% of those formation energies) and up to 1.0. A state with fewer than two unpaired electrons had our DFT code's light search for lower electronic states, and its standard one lowered none of 180 such states. In 139 defects, VASP's r²SCAN levels on the same structures differed by 0.02 eV on average (0.8% of the first layer's HSE06 gap). In 73 cases drawn at random, a wider search from another seed found a passivated form over 0.1 eV lower in r²SCAN for 21, by up to 3.44 eV (74% of its binding energy). In 69 cases, VASP's r²SCAN binding energy on the same structures differed by 0.03 eV on average (0.5%).", "notes": ["The lone interstitial: In HSE06's charge −1 it brings the new bonds Hf56–F199, Hf83–F199, Hf91–O153 and Hf93–O130.", "Where a charge has rebonded, that goes into its binding and reaction energies too.", "Bare: In HSE06's charge +2 every held start rebonded, so that the defect left the site at which it was made, or spread into the glass. A level to a charge that stayed includes that rearrangement, which needn't be undone when the carrier returns.", "Bare: No vacancy was annealed. An ionic glass can close up around an ionised one, so charge +2 may reach lower forms, which would raise its levels. In two bulk cells of amorphous IGZO, anneals gained 0.5 to 0.9 eV, though much of that may have been the glass's own ageing.", "Bare: The defect may have further levels in its own layer's wider gap, since a charge whose orbital lies in the bands of monolayer WS₂ can't be kept on it here.", "Bare: A level within about 1 eV of an edge of amorphous HfO₂ may be that of a carrier which the glass traps by itself, beside the defect.", "Bare: At a level outside the gap of monolayer WS₂, one of the two charges would in time give its carrier to those bands. It stays at the defect here, since this thin cell's gap is wider or its own atoms hold it.", "With the passivant: None of the other charges that were tried gave HSE06 a deep level in that range. This cell can't show a shallow level.", "With the passivant: The defect may have further levels in its own layer's wider gap, since a charge whose orbital lies in the bands of monolayer WS₂ can't be kept on it here."], "conventions": "Edges, levels and orbitals count from each functional's own valence edge of monolayer WS₂, where that layer comes nearest to the bare defect, though a lone interstitial inside that layer counts from the edge at its own place. A built-in field makes that edge vary with depth, which moves any energy that changes the charge. A binding energy is what it takes to remove the passivant, and a reaction energy is negative where passivation gives energy off. An energy at an edge or at mid-gap has the Fermi level there in monolayer WS₂, and each defect in its lowest held charge. Atoms keep their numbers in the clean stack, added ones follow those, and z runs across the layers. Each near atom is at its periodic image nearest the defect, so a bond may cross the cell's edge. An IAO charge is an atom's charge in our DFT code's intrinsic atomic orbitals.", "band_edges_eV": {"HSE06": {"monolayer WS₂": {"valence": 0.0, "conduction": 2.07}, "amorphous HfO₂": {"valence": -1.27, "conduction": 4.29}}, "HISS": {"monolayer WS₂": {"valence": 0.0, "conduction": 2.15}, "amorphous HfO₂": {"valence": -1.72, "conduction": 4.64}}, "TASK": {"monolayer WS₂": {"valence": 0.0, "conduction": 1.78}, "amorphous HfO₂": {"valence": -0.73, "conduction": 4.59}}, "r²SCAN": {"monolayer WS₂": {"valence": 0.0, "conduction": 1.71}, "amorphous HfO₂": {"valence": -0.79, "conduction": 3.63}}}, "binding_energy_eV": {"against a free F atom": {"with both in charge +1": {"HSE06": 7.14, "HISS": 7.18, "r²SCAN": 7.28}, "at the valence edge": {"HSE06": 3.64, "HISS": 3.52, "r²SCAN": 4.22}, "at mid-gap": {"HSE06": 4.68, "HISS": 4.6, "r²SCAN": 5.07}, "at the conduction edge": {"HSE06": 5.71, "HISS": 5.68, "r²SCAN": 5.93}}, "against interstitial F, as found at one place 5.1 Å into the amorphous HfO₂": {"at the valence edge, where HSE06 gives that the charge −1": {"HSE06": 1.93, "r²SCAN": 1.84}, "at mid-gap, where HSE06 gives that the charge −1": {"HSE06": 1.93, "r²SCAN": 1.84}, "at the conduction edge, where HSE06 gives that the charge −1": {"HSE06": 1.93, "r²SCAN": 1.84}}}, "reaction_energy_at_mid-gap_eV": {"exchanging atoms with F₂ molecules": {"HSE06": -3.9, "HISS": -3.95, "r²SCAN": -4.21}, "from HF, giving off 1/2 H₂": {"HSE06": -0.99, "HISS": -0.91, "r²SCAN": -1.39}}, "effect on the gap of monolayer WS₂": {"bare, it has the charge +2 across the gap, as a fixed charge or an ionised donor; with the passivant, it has the charge +1 across the gap, as a fixed charge or an ionised donor": ["HSE06", "HISS", "r²SCAN"]}, "lowest_held_charges_as_the_Fermi_level_rises_through_that_gap": {"bare": {"HSE06": ["+2"], "HISS": ["+2"], "TASK": ["+2"], "r²SCAN": ["+2"]}, "passivated": {"HSE06": ["+1"], "HISS": ["+1"], "r²SCAN": ["+1"]}}, "charge_transition_levels_eV": {"bare": {"+2/+1": {"HSE06": 3.5, "HISS": 3.65, "TASK": 3.73, "r²SCAN": 3.07}}, "passivated": "No deep level was found."}, "agreement_of_the_functionals": {"spread_of_the_binding_energy_at_mid-gap": "0.47 eV, or 10% of HSE06's binding energy", "all_give_the_reaction_with_the_elements_one_sign": true, "all_give_one_effect_on_the_gap": true}, "bare_at_mid-gap_in_HSE06": [{"charge": "+2", "net_spin_moment_mu_B": 0, "atoms": [{"atom": "Hf69", "bonds_angstrom": {"O129": 1.958, "O190": 2.095, "O95": 2.113, "O124": 2.138, "O178": 2.188, "O166": 2.299}, "iao_charge": 1.61, "iao_charge_in_the_clean_stack": 1.56}, {"atom": "Hf75", "bonds_angstrom": {"O128": 1.949, "O166": 2.026, "O143": 2.035, "O95": 2.093, "O139": 2.105, "O132": 2.684}, "iao_charge": 1.52, "iao_charge_in_the_clean_stack": 1.46}, {"atom": "Hf52", "bonds_angstrom": {"O186": 2.05, "O174": 2.057, "O108": 2.078, "O168": 2.124, "O143": 2.132, "O159": 2.18}, "iao_charge": 1.58, "iao_charge_in_the_clean_stack": 1.61}, {"atom": "O95", "bonds_angstrom": {"Hf75": 2.093, "Hf69": 2.113, "Hf77": 2.179}, "bond_angles_degrees": [102.3, 107.5, 144.1], "iao_charge": -0.8, "iao_charge_in_the_clean_stack": -0.81}, {"atom": "Hf74", "bonds_angstrom": {"O99": 1.935, "O139": 1.971, "O144": 2.049, "O162": 2.067, "O98": 2.106}, "iao_charge": 1.55, "iao_charge_in_the_clean_stack": 1.53}, {"atom": "O143", "bonds_angstrom": {"Hf75": 2.035, "Hf67": 2.112, "Hf52": 2.132}, "bond_angles_degrees": [101.3, 121.1, 137.4], "iao_charge": -0.79, "iao_charge_in_the_clean_stack": -0.79}], "distances_across_the_defect_angstrom": {"Hf69–Hf75": 3.39}, "new_bonds_angstrom": {"Hf52–O143": 2.13, "Hf69–O95": 2.11, "Hf75–O132": 2.68}, "broken_bonds_angstrom": {"Hf52–O95": 3.86, "Hf74–O143": 3.5}, "largest_move_of_a_host_atom_angstrom": {"within 5 Å": 1.63, "beyond": 0.59}, "included_correction_for_periodic_images_eV": 0.22}], "passivated_in_HSE06": [{"charge": "+1", "net_spin_moment_mu_B": 0, "atoms": [{"atom": "F199", "bonds_angstrom": {"Hf69": 2.069, "Hf75": 2.181}, "bond_angles_degrees": [99.5], "iao_charge": -0.5}], "new_bonds_angstrom": {"Hf69–F199": 2.07, "Hf75–F199": 2.18}, "largest_move_of_a_host_atom_angstrom": {"within 5 Å": 0.2, "beyond": 0.09}, "included_correction_for_periodic_images_eV": 0.06, "near_atoms_angstrom": {"F199": [0.0, 0.0, 0.0], "Hf69": [0.65, -1.54, 1.22], "Hf75": [-1.48, 0.9, 1.32], "O166": [-1.32, -0.92, 2.1], "O95": [0.49, 1.14, 2.35], "O139": [-0.86, 2.7, 0.46], "S2": [-1.15, -0.65, -2.58], "O124": [2.67, -0.93, 1.1], "O128": [-3.06, 0.54, 0.23], "Hf77": [1.15, 2.74, 1.11], "S7": [2.03, -0.64, -2.57], "S10": [0.46, 2.11, -2.56], "O190": [-0.55, -3.21, 0.8], "O183": [2.85, 1.84, 0.62], "O178": [1.83, -3.2, 0.68], "O129": [0.73, -1.91, 3.15], "O127": [-3.24, -2.33, 0.07]}}], "higher_forms_with_the_passivant": {"charge +1": {"r²SCAN": [{"eV_higher": 0.44, "net_spin_moment_mu_B": 0, "new_bonds_angstrom": {"Hf69–F199": 2.02, "Hf75–O99": 2.42, "Hf75–O132": 2.23, "Hf77–F199": 2.6, "Hf92–O145": 2.6}, "broken_bonds_angstrom": {"Hf75–O95": 3.11, "Hf92–O174": 3.05}}]}}, "charges_tried_and_not_held_with_the_passivant": {"HSE06": {"0": "an electron lay in the stack's own empty states, wholly or in part"}, "r²SCAN": {"0": "an electron lay in the stack's own empty states, wholly or in part", "−1": "an electron lay in the stack's own empty states, wholly or in part"}}, "run_times": ["r²SCAN relaxation in our DFT code, 5 runs (197 to 198 atoms): 143 to 904 s each on 16 vCPUs (AMD EPYC, AMD EPYC 9755, Intel Xeon).", "search of the defect's forms with the learned potential PET-MAD, 6 runs (197 to 199 atoms): 125 to 294 s each on 16 vCPUs (AMD EPYC, Intel Xeon).", "r²SCAN single point with a search for lower states in our DFT code, 4 runs (197 to 198 atoms): 217 to 1,853 s each on 16 vCPUs (AMD EPYC, Intel Xeon, Intel Xeon 6975P-C, Intel Xeon Platinum 8375C).", "r²SCAN rough single points on the proposed forms in our DFT code, 8 runs (197 to 199 atoms): 42 to 271 s each on 16 vCPUs (AMD EPYC, AMD EPYC 9755, Intel Xeon).", "relaxations with a learned potential, and not DFT, 9 runs (197 to 199 atoms): 8 to 14 s each on one shared H100.", "HSE06 relaxation in our DFT code, 3 runs (197 to 198 atoms): 1,190 to 1,608 s each on 16 vCPUs (AMD EPYC, Intel Xeon).", "HSE06 single point with a search for lower states in our DFT code (198 atoms): 57 s on one H200.", "HSE06 relaxation in our DFT code (197 atoms): 1,583 s on 32 vCPUs (AMD EPYC 9755).", "HSE06 single point with a search for lower states in our DFT code, 3 runs (197 atoms): 1,421 to 9,719 s each on 32 vCPUs (AMD EPYC, Intel Xeon).", "HISS single point with a search for lower states in our DFT code, 4 runs (197 to 198 atoms): 67 to 91 s each on one H100.", "TASK single point with a search for lower states in our DFT code, 3 runs (197 to 198 atoms): 577 to 613 s each on 16 vCPUs (AMD EPYC, Intel Xeon).", "r²SCAN relaxation in our DFT code, 20 runs (198 to 199 atoms): 16 to 47 s each on one H100.", "r²SCAN single point with a search for lower states in our DFT code, 2 runs (198 to 199 atoms): 17 s each on one H100.", "HSE06 relaxation in our DFT code, 7 runs (198 to 199 atoms): 27 to 134 s each on one H100.", "HSE06 single point with a search for lower states in our DFT code, 2 runs (198 to 199 atoms): 55 to 56 s each on one H100."]}